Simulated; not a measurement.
{"material": "amorphous Er₀.₉Si₀.₁O₁.₁₃N₀.₂₈ on GaN", "family": "amorphous insulators on GaN and silicon carbide", "design": {"channel": "GaN", "host": "Er", "guest": "Si", "share": 0.1, "nitrogen": 0.2}, "what": "one periodic stack of amorphous Er₀.₉Si₀.₁O₁.₁₃N₀.₂₈ and GaN(0001), with two interfaces", "formula": "Er40Ga120H18N134O56Si4", "method": "Quenched from the melt with the learned potential PET-MAD, and partly relaxed in r²SCAN (our DFT code) with the channel's inner planes held. The barriers use this stack's line-up, HSE06 edges for the channel, and dielectric-dependent PBE0 edges for the vibrating glass. The channel is two mirrored halves, whose backs are capped with hydrogen and face each other across a gap.", "check_against_measurements": {"summary": "Barriers for holes were compared with 18 photoemission values from three groups, mostly of simple oxides on GaN. A change of insulator within one group's values was 0.63 eV off, against 1.03 eV for predicting no change, but among the metal oxides alone it was hardly better than predicting no change. Barriers for electrons failed the same check (1.6 eV off, no better than no change), and oxynitrides, the interface's own dipole and the other properties are unchecked.", "properties": {"barrier for holes": {"bar": "missed, with an error in a change of 0.63 eV, where 0.5 was allowed and predicting no change gives 1.03", "least_change_taken_as_resolved": "0.65 eV"}}, "failed": {"barrier for electrons": "an error in a change of 1.63 eV, against a bar of 0.50 and 1.60 for predicting no change"}}, "known_limit": "Against 12 measured cases on GaN and SiC, ten of this method's conduction edges were within about 0.8 eV, as often high as low. MgO's was about 3 eV too low, and that of an oxide of Al and Ti 1.5 eV too high. So a change in the barrier for electrons between insulators was no better than predicting none. Where our DFT code holds a lanthanide's 4f shell in the core, it uses pslibrary's PAW files with an added f projector. That projector was set by agreement with VASP, so a repeat in VASP isn't wholly independent.", "caveats": ["The learned potential treated Er as Y. DFT has Er with its 4f shell in the core, so the edges leave out any 4f levels.", "By our own rule, a cell is partly crystallised if its cations' strongest Bragg peak is over half a perfect crystal's. Glassy ones have 0.15 to 0.4 of it, and some lie between.", "The hybrid's gaps of these glasses can miss those of real films by about 2 eV either way. Silica's is 9.9 eV against a measured 8.9 (Afanas'ev and Stesmans, 2000), and MgO's barriers on GaN are 2.3 eV for holes and 0.1 for electrons, against a measured 1.2 and 2.8 (Supardan and colleagues, 2019)."], "quench_ps": 13.8, "partly_crystallised": false, "strongest_bragg_peak_of_the_cations": 0.372, "barriers_ev": {"electrons": 1.297, "holes": -0.253}, "r2scan_gap_at_one_k_point_ev": 1.652, "largest_force_left_ev_angstrom": 0.234, "structure_from_learned_potential": {"lattice_angstrom": [[9.567, 5.524, 0.0], [-9.567, 5.524, 0.0], [0.0, 0.0, 48.07]], "sites_fractional": [["Ga", 0.0002, 0.5112, 0.5805], ["Ga", 0.1713, 0.8363, 0.584], ["Ga", 0.9991, 0.9963, 0.5844], ["Ga", 0.183, 0.3341, 0.5854], ["Ga", 0.3304, 0.6635, 0.5825], ["Ga", 0.338, 0.1684, 0.585], ["Ga", 0.5236, 0.5083, 0.5815], ["Ga", 0.6688, 0.8448, 0.5866], ["Ga", 0.5097, 0.0105, 0.5864], ["Ga", 0.6695, 0.3534, 0.5837], ["Ga", 0.8168, 0.652, 0.5839], ["Ga", 0.8557, 0.1798, 0.5833], ["N", 0.1703, 0.6735, 0.5691], ["N", 0.3398, 0.0036, 0.5715], ["N", 0.1676, 0.1624, 0.5715], ["N", 0.3465, 0.5018, 0.5712], ["N", 0.4992, 0.8387, 0.5718], ["N", 0.4978, 0.331, 0.5685], ["N", 0.6722, 0.6841, 0.5691], ["N", 0.8385, 0.0052, 0.5707], ["N", 0.6795, 0.1808, 0.5736], ["N", 0.8345, 0.5029, 0.5671], ["N", 0.9949, 0.8255, 0.5726], ["N", 0.0193, 0.3484, 0.5707], ["Ga", 0.1674, 0.6682, 0.5289], ["Ga", 0.3349, 0.0007, 0.5304], ["Ga", 0.1669, 0.1661, 0.5303], ["Ga", 0.3349, 0.4997, 0.5299], ["Ga", 0.5006, 0.8345, 0.5306], ["Ga", 0.4992, 0.3323, 0.5287], ["Ga", 0.6677, 0.6698, 0.5291], ["Ga", 0.8335, 0.9995, 0.53], ["Ga", 0.6683, 0.1688, 0.5309], ["Ga", 0.8329, 0.5002, 0.5279], ["Ga", 0.9988, 0.8315, 0.5306], ["Ga", 0.003, 0.3353, 0.5298], ["N", 0.0, 0.5, 0.5163], ["N", 0.1667, 0.8333, 0.5163], ["N", 0.0, 0.0, 0.5163], ["N", 0.1667, 0.3333, 0.5163], ["N", 0.3333, 0.6667, 0.5163], ["N", 0.3333, 0.1667, 0.5163], ["N", 0.5, 0.5, 0.5163], ["N", 0.6667, 0.8333, 0.5163], ["N", 0.5, 0.0, 0.5163], ["N", 0.6667, 0.3333, 0.5163], ["N", 0.8333, 0.6667, 0.5163], ["N", 0.8333, 0.1667, 0.5163], ["Ga", 0.0, 0.5, 0.4756], ["Ga", 0.1667, 0.8333, 0.4756], ["Ga", 0.0, 0.0, 0.4756], ["Ga", 0.1667, 0.3333, 0.4756], ["Ga", 0.3333, 0.6667, 0.4756], ["Ga", 0.3333, 0.1667, 0.4756], ["Ga", 0.5, 0.5, 0.4756], ["Ga", 0.6667, 0.8333, 0.4756], ["Ga", 0.5, 0.0, 0.4756], ["Ga", 0.6667, 0.3333, 0.4756], ["Ga", 0.8333, 0.6667, 0.4756], ["Ga", 0.8333, 0.1667, 0.4756], ["N", 0.1667, 0.6667, 0.4623], ["N", 0.3333, 1.0, 0.4623], ["N", 0.1667, 0.1667, 0.4623], ["N", 0.3333, 0.5, 0.4623], ["N", 0.5, 0.8333, 0.4623], ["N", 0.5, 0.3333, 0.4623], ["N", 0.6667, 0.6667, 0.4623], ["N", 0.8333, 1.0, 0.4623], ["N", 0.6667, 0.1667, 0.4623], ["N", 0.8333, 0.5, 0.4623], ["N", 0.0, 0.8333, 0.4623], ["N", 1.0, 0.3333, 0.4623], ["Ga", 0.1667, 0.6667, 0.4216], ["Ga", 0.3333, 1.0, 0.4216], ["Ga", 0.1667, 0.1667, 0.4216], ["Ga", 0.3333, 0.5, 0.4216], ["Ga", 0.5, 0.8333, 0.4216], ["Ga", 0.5, 0.3333, 0.4216], ["Ga", 0.6667, 0.6667, 0.4216], ["Ga", 0.8333, 1.0, 0.4216], ["Ga", 0.6667, 0.1667, 0.4216], ["Ga", 0.8333, 0.5, 0.4216], ["Ga", 0.0, 0.8333, 0.4216], ["Ga", 1.0, 0.3333, 0.4216], ["N", 0.0, 0.5, 0.4083], ["N", 0.1667, 0.8333, 0.4083], ["N", 0.0, 0.0, 0.4083], ["N", 0.1667, 0.3333, 0.4083], ["N", 0.3333, 0.6667, 0.4083], ["N", 0.3333, 0.1667, 0.4083], ["N", 0.5, 0.5, 0.4083], ["N", 0.6667, 0.8333, 0.4083], ["N", 0.5, 0.0, 0.4083], ["N", 0.6667, 0.3333, 0.4083], ["N", 0.8333, 0.6667, 0.4083], ["N", 0.8333, 0.1667, 0.4083], ["Ga", 0.0, 0.5, 0.3676], ["Ga", 0.1667, 0.8333, 0.3676], ["Ga", 0.0, 0.0, 0.3676], ["Ga", 0.1667, 0.3333, 0.3676], ["Ga", 0.3333, 0.6667, 0.3676], ["Ga", 0.3333, 0.1667, 0.3676], ["Ga", 0.5, 0.5, 0.3676], ["Ga", 0.6667, 0.8333, 0.3676], ["Ga", 0.5, 0.0, 0.3676], ["Ga", 0.6667, 0.3333, 0.3676], ["Ga", 0.8333, 0.6667, 0.3676], ["Ga", 0.8333, 0.1667, 0.3676], ["N", 0.1667, 0.6667, 0.3543], ["N", 0.3333, 1.0, 0.3543], ["N", 0.1667, 0.1667, 0.3543], ["N", 0.3333, 0.5, 0.3543], ["N", 0.5, 0.8333, 0.3543], ["N", 0.5, 0.3333, 0.3543], ["N", 0.6667, 0.6667, 0.3543], ["N", 0.8333, 1.0, 0.3543], ["N", 0.6667, 0.1667, 0.3543], ["N", 0.8333, 0.5, 0.3543], ["N", 0.0, 0.8333, 0.3543], ["N", 1.0, 0.3333, 0.3543], ["H", 0.3333, 1.0, 0.333], ["H", 0.1667, 0.1667, 0.333], ["H", 0.3333, 0.5, 0.333], ["H", 0.5, 0.8333, 0.333], ["H", 0.6667, 0.6667, 0.333], ["H", 0.6667, 0.1667, 0.333], ["H", 0.8333, 0.5, 0.333], ["H", 0.0, 0.8333, 0.333], ["H", 1.0, 0.3333, 0.333], ["Ga", 0.9998, 0.4896, 0.9961], ["Ga", 0.1629, 0.8284, 0.9994], ["Ga", 0.9946, 0.0086, 0.0023], ["Ga", 0.1781, 0.3334, 0.9996], ["Ga", 0.3288, 0.6613, 0.002], ["Ga", 0.3248, 0.1566, 0.0011], ["Ga", 0.4971, 0.5047, 0.9968], ["Ga", 0.6626, 0.8276, 0.0068], ["Ga", 0.4959, 0.9995, 0.0004], ["Ga", 0.664, 0.3297, 0.9999], ["Ga", 0.8341, 0.6671, 0.997], ["Ga", 0.8238, 0.1614, 0.0013], ["N", 0.1601, 0.6603, 0.013], ["N", 0.3288, 0.9929, 0.0139], ["N", 0.1652, 0.1663, 0.0153], ["N", 0.3352, 0.4998, 0.0148], ["N", 0.4966, 0.8318, 0.0131], ["N", 0.4957, 0.3323, 0.011], ["N", 0.6672, 0.6628, 0.0133], ["N", 0.8232, 0.9976, 0.0154], ["N", 0.6618, 0.1656, 0.0147], ["N", 0.8346, 0.4985, 0.0109], ["N", 0.997, 0.8363, 0.012], ["N", 0.0007, 0.3246, 0.0118], ["Ga", 0.1647, 0.6654, 0.0536], ["Ga", 0.3322, 0.9989, 0.0542], ["Ga", 0.167, 0.1675, 0.0549], ["Ga", 0.3338, 0.4993, 0.0545], ["Ga", 0.4983, 0.8334, 0.0548], ["Ga", 0.4995, 0.3337, 0.0529], ["Ga", 0.6669, 0.6638, 0.0543], ["Ga", 0.8334, 0.001, 0.0557], ["Ga", 0.6662, 0.167, 0.0547], ["Ga", 0.8346, 0.5002, 0.0527], ["Ga", 0.9996, 0.8332, 0.0532], ["Ga", 0.0011, 0.3332, 0.0532], ["N", 0.0, 0.5, 0.0673], ["N", 0.1667, 0.8333, 0.0673], ["N", 0.0, 0.0, 0.0673], ["N", 0.1667, 0.3333, 0.0673], ["N", 0.3333, 0.6667, 0.0673], ["N", 0.3333, 0.1667, 0.0673], ["N", 0.5, 0.5, 0.0673], ["N", 0.6667, 0.8333, 0.0673], ["N", 0.5, 0.0, 0.0673], ["N", 0.6667, 0.3333, 0.0673], ["N", 0.8333, 0.6667, 0.0673], ["N", 0.8333, 0.1667, 0.0673], ["Ga", 0.0, 0.5, 0.1081], ["Ga", 0.1667, 0.8333, 0.1081], ["Ga", 0.0, 0.0, 0.1081], ["Ga", 0.1667, 0.3333, 0.1081], ["Ga", 0.3333, 0.6667, 0.1081], ["Ga", 0.3333, 0.1667, 0.1081], ["Ga", 0.5, 0.5, 0.1081], ["Ga", 0.6667, 0.8333, 0.1081], ["Ga", 0.5, 0.0, 0.1081], ["Ga", 0.6667, 0.3333, 0.1081], ["Ga", 0.8333, 0.6667, 0.1081], ["Ga", 0.8333, 0.1667, 0.1081], ["N", 0.1667, 0.6667, 0.1214], ["N", 0.3333, 1.0, 0.1214], ["N", 0.1667, 0.1667, 0.1214], ["N", 0.3333, 0.5, 0.1214], ["N", 0.5, 0.8333, 0.1214], ["N", 0.5, 0.3333, 0.1214], ["N", 0.6667, 0.6667, 0.1214], ["N", 0.8333, 1.0, 0.1214], ["N", 0.6667, 0.1667, 0.1214], ["N", 0.8333, 0.5, 0.1214], ["N", 0.0, 0.8333, 0.1214], ["N", 1.0, 0.3333, 0.1214], ["Ga", 0.1667, 0.6667, 0.1621], ["Ga", 0.3333, 1.0, 0.1621], ["Ga", 0.1667, 0.1667, 0.1621], ["Ga", 0.3333, 0.5, 0.1621], ["Ga", 0.5, 0.8333, 0.1621], ["Ga", 0.5, 0.3333, 0.1621], ["Ga", 0.6667, 0.6667, 0.1621], ["Ga", 0.8333, 1.0, 0.1621], ["Ga", 0.6667, 0.1667, 0.1621], ["Ga", 0.8333, 0.5, 0.1621], ["Ga", 0.0, 0.8333, 0.1621], ["Ga", 1.0, 0.3333, 0.1621], ["N", 0.0, 0.5, 0.1754], ["N", 0.1667, 0.8333, 0.1754], ["N", 0.0, 0.0, 0.1754], ["N", 0.1667, 0.3333, 0.1754], ["N", 0.3333, 0.6667, 0.1754], ["N", 0.3333, 0.1667, 0.1754], ["N", 0.5, 0.5, 0.1754], ["N", 0.6667, 0.8333, 0.1754], ["N", 0.5, 0.0, 0.1754], ["N", 0.6667, 0.3333, 0.1754], ["N", 0.8333, 0.6667, 0.1754], ["N", 0.8333, 0.1667, 0.1754], ["Ga", 0.0, 0.5, 0.2161], ["Ga", 0.1667, 0.8333, 0.2161], ["Ga", 0.0, 0.0, 0.2161], ["Ga", 0.1667, 0.3333, 0.2161], ["Ga", 0.3333, 0.6667, 0.2161], ["Ga", 0.3333, 0.1667, 0.2161], ["Ga", 0.5, 0.5, 0.2161], ["Ga", 0.6667, 0.8333, 0.2161], ["Ga", 0.5, 0.0, 0.2161], ["Ga", 0.6667, 0.3333, 0.2161], ["Ga", 0.8333, 0.6667, 0.2161], ["Ga", 0.8333, 0.1667, 0.2161], ["N", 0.1667, 0.6667, 0.2294], ["N", 0.3333, 1.0, 0.2294], ["N", 0.1667, 0.1667, 0.2294], ["N", 0.3333, 0.5, 0.2294], ["N", 0.5, 0.8333, 0.2294], ["N", 0.5, 0.3333, 0.2294], ["N", 0.6667, 0.6667, 0.2294], ["N", 0.8333, 1.0, 0.2294], ["N", 0.6667, 0.1667, 0.2294], ["N", 0.8333, 0.5, 0.2294], ["N", 0.0, 0.8333, 0.2294], ["N", 1.0, 0.3333, 0.2294], ["H", 0.3333, 1.0, 0.2507], ["H", 0.1667, 0.1667, 0.2507], ["H", 0.3333, 0.5, 0.2507], ["H", 0.5, 0.8333, 0.2507], ["H", 0.6667, 0.6667, 0.2507], ["H", 0.6667, 0.1667, 0.2507], ["H", 0.8333, 0.5, 0.2507], ["H", 0.0, 0.8333, 0.2507], ["H", 1.0, 0.3333, 0.2507], ["O", 0.2579, 0.1052, 0.9651], ["O", 0.6594, 0.5386, 0.8961], ["Er", 0.1645, 0.6539, 0.9357], ["Er", 0.7524, 0.1023, 0.6461], ["O", 0.3943, 0.0478, 0.8051], ["N", 0.4564, 0.3723, 0.8172], ["Er", 0.8643, 0.0357, 0.7215], ["Er", 0.0064, 0.7868, 0.6995], ["Er", 0.945, 0.8193, 0.817], ["Er", 0.0995, 0.1596, 0.657], ["Er", 0.6392, 0.4802, 0.9375], ["O", 0.072, 0.4338, 0.7472], ["Er", 0.7468, 0.7881, 0.6555], ["O", 0.7957, 0.2175, 0.7244], ["O", 0.3143, 0.8511, 0.9], ["N", 0.2308, 0.344, 0.9598], ["O", 0.8296, 0.6773, 0.9587], ["N", 0.5033, 0.5444, 0.9582], ["O", 0.1412, 0.8059, 0.9615], ["Si", 0.3452, 0.5192, 0.9467], ["O", 0.6619, 0.3059, 0.9604], ["Er", 0.7324, 0.0507, 0.8805], ["O", 0.5479, 0.6401, 0.8543], ["O", 0.3135, 0.2991, 0.6794], ["Er", 0.462, 0.4061, 0.6439], ["Er", 0.382, 0.8908, 0.7198], ["Er", 0.5975, 0.1403, 0.8256], ["O", 0.9614, 0.0353, 0.966], ["O", 0.9206, 0.1322, 0.7661], ["N", 0.6897, 0.4118, 0.7532], ["O", 0.4077, 0.8906, 0.6754], ["N", 0.6684, 0.5073, 0.6122], ["O", 0.95, 0.2189, 0.8981], ["Er", 0.3686, 0.5192, 0.6998], ["Er", 0.9931, 0.4193, 0.7027], ["Er", 0.2028, 0.9402, 0.7728], ["O", 0.32, 0.6375, 0.9641], ["O", 0.1782, 0.4847, 0.6784], ["N", 0.2337, 0.0445, 0.8712], ["Er", 0.4463, 0.7677, 0.6451], ["Er", 0.6205, 0.4696, 0.8525], ["Er", 0.409, 0.0765, 0.655], ["O", 0.1384, 0.8094, 0.8294], ["O", 0.7869, 0.155, 0.9623], ["O", 0.388, 0.7001, 0.7229], ["O", 0.2873, 0.165, 0.756], ["O", 0.1459, 0.2805, 0.8517], ["N", 0.1557, 0.9885, 0.6702], ["Er", 0.4788, 0.3582, 0.7712], ["Er", 0.7637, 0.7583, 0.8827], ["O", 0.5936, 0.3339, 0.666], ["O", 0.3666, 0.192, 0.6229], ["Er", 0.329, 0.4836, 0.8272], ["O", 0.0132, 0.9777, 0.6243], ["O", 0.4137, 0.2719, 0.9253], ["O", 0.3658, 0.4474, 0.7458], ["O", 0.2125, 0.3333, 0.6247], ["Er", 0.6282, 0.799, 0.8215], ["Er", 0.0158, 0.8937, 0.945], ["O", 0.5523, 0.2368, 0.8602], ["Er", 0.2654, 0.129, 0.7103], ["N", 0.6655, 0.8677, 0.6253], ["O", 0.3065, 0.8176, 0.768], ["N", 0.8601, 0.9721, 0.85], ["Er", 0.334, 0.8109, 0.8188], ["Er", 0.1171, 0.7947, 0.875], ["Er", 0.1479, 0.2659, 0.7574], ["O", 0.4618, 0.1223, 0.7074], ["O", 0.1589, 0.3677, 0.7963], ["O", 0.6391, 0.1425, 0.9155], ["O", 0.5314, 0.0304, 0.6256], ["Er", 0.0834, 0.4338, 0.6364], ["Er", 0.2983, 0.147, 0.8304], ["Si", 0.0775, 0.8903, 0.6412], ["O", 0.2612, 0.6179, 0.8537], ["O", 0.2805, 0.6257, 0.6196], ["O", 0.8443, 0.009, 0.6748], ["Er", 0.4298, 0.7385, 0.8852], ["O", 0.5096, 0.0258, 0.9628], ["N", 0.5259, 0.6241, 0.666], ["O", 0.9362, 0.7451, 0.653], ["O", 0.9747, 0.8582, 0.9008], ["O", 0.0191, 0.4566, 0.959], ["N", 0.8655, 0.3247, 0.665], ["O", 0.1027, 0.0495, 0.8046], ["O", 0.9935, 0.7588, 0.7751], ["Er", 0.2952, 0.6094, 0.763], ["O", 0.8957, 0.555, 0.699], ["O", 0.1844, 0.8636, 0.6229], ["N", 0.2882, 0.5382, 0.9143], ["O", 0.6503, 0.8592, 0.9002], ["O", 0.928, 0.1973, 0.62], ["Er", 0.8127, 0.4868, 0.65], ["O", 0.0495, 0.5881, 0.8966], ["Er", 0.9981, 0.2387, 0.9427], ["Er", 0.6668, 0.3108, 0.7094], ["Er", 0.063, 0.089, 0.8803], ["Si", 0.6475, 0.1551, 0.9491], ["O", 0.1901, 0.904, 0.7255], ["Er", 0.4206, 0.1, 0.8964], ["Si", 0.2709, 0.2237, 0.9431], ["O", 0.8288, 0.6626, 0.8486], ["O", 0.1319, 0.1391, 0.9235], ["O", 0.078, 0.1682, 0.7135], ["O", 0.7466, 0.7447, 0.7919], ["O", 0.8553, 0.822, 0.7212], ["O", 0.8149, 0.2303, 0.8104], ["Er", 0.8636, 0.3065, 0.7668], ["Er", 0.1141, 0.4442, 0.8814], ["N", 0.4187, 0.6782, 0.8016], ["Er", 0.798, 0.663, 0.7565], ["Er", 0.9819, 0.1637, 0.8166], ["N", 0.5457, 0.9406, 0.846], ["O", 0.9674, 0.5226, 0.618]]}, "structure_after_r2scan": {"lattice_angstrom": [[9.567, 5.524, 0.0], [-9.567, 5.524, 0.0], [0.0, 0.0, 48.07]], "sites_fractional": [["Ga", 0.9977, 0.5096, 0.5812], ["Ga", 0.1673, 0.8365, 0.5844], ["Ga", 0.9988, 0.9991, 0.5847], ["Ga", 0.1813, 0.3325, 0.5844], ["Ga", 0.3277, 0.661, 0.5826], ["Ga", 0.34, 0.1701, 0.5865], ["Ga", 0.5213, 0.5058, 0.5824], ["Ga", 0.6687, 0.842, 0.588], ["Ga", 0.5068, 0.0057, 0.5867], ["Ga", 0.668, 0.3533, 0.5849], ["Ga", 0.8145, 0.6498, 0.5848], ["Ga", 0.8508, 0.1792, 0.5846], ["N", 0.1678, 0.6734, 0.5696], ["N", 0.3379, 0.0027, 0.5723], ["N", 0.1693, 0.1617, 0.5713], ["N", 0.3451, 0.5009, 0.571], ["N", 0.4982, 0.8356, 0.5721], ["N", 0.4968, 0.3301, 0.5688], ["N", 0.6705, 0.6812, 0.5695], ["N", 0.837, 0.0062, 0.5714], ["N", 0.6752, 0.1784, 0.5743], ["N", 0.8331, 0.5019, 0.5674], ["N", 0.9926, 0.8264, 0.573], ["N", 0.0164, 0.3463, 0.5711], ["Ga", 0.167, 0.6683, 0.5293], ["Ga", 0.3347, 0.001, 0.5309], ["Ga", 0.1675, 0.1657, 0.5303], ["Ga", 0.3353, 0.4997, 0.53], ["Ga", 0.5007, 0.8342, 0.5309], ["Ga", 0.4991, 0.3322, 0.5291], ["Ga", 0.6676, 0.6696, 0.5296], ["Ga", 0.8331, 0.9998, 0.5306], ["Ga", 0.6679, 0.1689, 0.5313], ["Ga", 0.8327, 0.5001, 0.5283], ["Ga", 0.998, 0.8314, 0.5309], ["Ga", 0.0025, 0.335, 0.5301], ["N", 0.0, 0.5, 0.5163], ["N", 0.1667, 0.8333, 0.5163], ["N", 0.0, 0.0, 0.5163], ["N", 0.1667, 0.3333, 0.5163], ["N", 0.3333, 0.6667, 0.5163], ["N", 0.3333, 0.1667, 0.5163], ["N", 0.5, 0.5, 0.5163], ["N", 0.6667, 0.8333, 0.5163], ["N", 0.5, 0.0, 0.5163], ["N", 0.6667, 0.3333, 0.5163], ["N", 0.8333, 0.6667, 0.5163], ["N", 0.8333, 0.1667, 0.5163], ["Ga", 0.0, 0.5, 0.4756], ["Ga", 0.1667, 0.8333, 0.4756], ["Ga", 0.0, 0.0, 0.4756], ["Ga", 0.1667, 0.3333, 0.4756], ["Ga", 0.3333, 0.6667, 0.4756], ["Ga", 0.3333, 0.1667, 0.4756], ["Ga", 0.5, 0.5, 0.4756], ["Ga", 0.6667, 0.8333, 0.4756], ["Ga", 0.5, 0.0, 0.4756], ["Ga", 0.6667, 0.3333, 0.4756], ["Ga", 0.8333, 0.6667, 0.4756], ["Ga", 0.8333, 0.1667, 0.4756], ["N", 0.1667, 0.6667, 0.4623], ["N", 0.3333, 1.0, 0.4623], ["N", 0.1667, 0.1667, 0.4623], ["N", 0.3333, 0.5, 0.4623], ["N", 0.5, 0.8333, 0.4623], ["N", 0.5, 0.3333, 0.4623], ["N", 0.6667, 0.6667, 0.4623], ["N", 0.8333, 1.0, 0.4623], ["N", 0.6667, 0.1667, 0.4623], ["N", 0.8333, 0.5, 0.4623], ["N", 0.0, 0.8333, 0.4623], ["N", 1.0, 0.3333, 0.4623], ["Ga", 0.1667, 0.6667, 0.4216], ["Ga", 0.3333, 1.0, 0.4216], ["Ga", 0.1667, 0.1667, 0.4216], ["Ga", 0.3333, 0.5, 0.4216], ["Ga", 0.5, 0.8333, 0.4216], ["Ga", 0.5, 0.3333, 0.4216], ["Ga", 0.6667, 0.6667, 0.4216], ["Ga", 0.8333, 1.0, 0.4216], ["Ga", 0.6667, 0.1667, 0.4216], ["Ga", 0.8333, 0.5, 0.4216], ["Ga", 0.0, 0.8333, 0.4216], ["Ga", 1.0, 0.3333, 0.4216], ["N", 0.0, 0.5, 0.4083], ["N", 0.1667, 0.8333, 0.4083], ["N", 0.0, 0.0, 0.4083], ["N", 0.1667, 0.3333, 0.4083], ["N", 0.3333, 0.6667, 0.4083], ["N", 0.3333, 0.1667, 0.4083], ["N", 0.5, 0.5, 0.4083], ["N", 0.6667, 0.8333, 0.4083], ["N", 0.5, 0.0, 0.4083], ["N", 0.6667, 0.3333, 0.4083], ["N", 0.8333, 0.6667, 0.4083], ["N", 0.8333, 0.1667, 0.4083], ["Ga", 0.0, 0.5, 0.3676], ["Ga", 0.1667, 0.8333, 0.3676], ["Ga", 0.0, 0.0, 0.3676], ["Ga", 0.1667, 0.3333, 0.3676], ["Ga", 0.3333, 0.6667, 0.3676], ["Ga", 0.3333, 0.1667, 0.3676], ["Ga", 0.5, 0.5, 0.3676], ["Ga", 0.6667, 0.8333, 0.3676], ["Ga", 0.5, 0.0, 0.3676], ["Ga", 0.6667, 0.3333, 0.3676], ["Ga", 0.8333, 0.6667, 0.3676], ["Ga", 0.8333, 0.1667, 0.3676], ["N", 0.1667, 0.6667, 0.3543], ["N", 0.3333, 1.0, 0.3543], ["N", 0.1667, 0.1667, 0.3543], ["N", 0.3333, 0.5, 0.3543], ["N", 0.5, 0.8333, 0.3543], ["N", 0.5, 0.3333, 0.3543], ["N", 0.6667, 0.6667, 0.3543], ["N", 0.8333, 1.0, 0.3543], ["N", 0.6667, 0.1667, 0.3543], ["N", 0.8333, 0.5, 0.3543], ["N", 0.0, 0.8333, 0.3543], ["N", 1.0, 0.3333, 0.3543], ["H", 0.3333, 1.0, 0.333], ["H", 0.1667, 0.1667, 0.333], ["H", 0.3333, 0.5, 0.333], ["H", 0.5, 0.8333, 0.333], ["H", 0.6667, 0.6667, 0.333], ["H", 0.6667, 0.1667, 0.333], ["H", 0.8333, 0.5, 0.333], ["H", 0.0, 0.8333, 0.333], ["H", 1.0, 0.3333, 0.333], ["Ga", 0.9999, 0.4883, 0.9954], ["Ga", 0.1625, 0.8275, 0.998], ["Ga", 0.9941, 0.0057, 0.001], ["Ga", 0.1774, 0.3315, 0.9984], ["Ga", 0.3284, 0.6598, 0.0011], ["Ga", 0.3247, 0.156, 0.0005], ["Ga", 0.4965, 0.5034, 0.9959], ["Ga", 0.6632, 0.8279, 0.0057], ["Ga", 0.4964, 0.9991, 0.9999], ["Ga", 0.6633, 0.3286, 0.999], ["Ga", 0.8326, 0.6649, 0.9962], ["Ga", 0.8237, 0.1618, 0.0005], ["N", 0.1604, 0.66, 0.0123], ["N", 0.3285, 0.9917, 0.0133], ["N", 0.1641, 0.1645, 0.0146], ["N", 0.3342, 0.498, 0.0141], ["N", 0.4963, 0.8306, 0.0127], ["N", 0.4957, 0.3314, 0.0108], ["N", 0.6666, 0.6624, 0.0127], ["N", 0.8242, 0.998, 0.0147], ["N", 0.6621, 0.1655, 0.0143], ["N", 0.8342, 0.497, 0.0104], ["N", 0.9966, 0.8342, 0.0115], ["N", 0.0007, 0.3241, 0.0115], ["Ga", 0.1647, 0.6654, 0.0531], ["Ga", 0.332, 0.9985, 0.0538], ["Ga", 0.1666, 0.1674, 0.0543], ["Ga", 0.3336, 0.4989, 0.054], ["Ga", 0.4983, 0.8332, 0.0544], ["Ga", 0.4995, 0.3336, 0.0526], ["Ga", 0.6668, 0.6638, 0.0538], ["Ga", 0.8334, 0.0011, 0.0551], ["Ga", 0.6662, 0.1671, 0.0543], ["Ga", 0.8344, 0.4999, 0.0523], ["Ga", 0.9995, 0.833, 0.0528], ["Ga", 0.0013, 0.333, 0.0528], ["N", 0.0, 0.5, 0.0673], ["N", 0.1667, 0.8333, 0.0673], ["N", 0.0, 0.0, 0.0673], ["N", 0.1667, 0.3333, 0.0673], ["N", 0.3333, 0.6667, 0.0673], ["N", 0.3333, 0.1667, 0.0673], ["N", 0.5, 0.5, 0.0673], ["N", 0.6667, 0.8333, 0.0673], ["N", 0.5, 0.0, 0.0673], ["N", 0.6667, 0.3333, 0.0673], ["N", 0.8333, 0.6667, 0.0673], ["N", 0.8333, 0.1667, 0.0673], ["Ga", 0.0, 0.5, 0.1081], ["Ga", 0.1667, 0.8333, 0.1081], ["Ga", 0.0, 0.0, 0.1081], ["Ga", 0.1667, 0.3333, 0.1081], ["Ga", 0.3333, 0.6667, 0.1081], ["Ga", 0.3333, 0.1667, 0.1081], ["Ga", 0.5, 0.5, 0.1081], ["Ga", 0.6667, 0.8333, 0.1081], ["Ga", 0.5, 0.0, 0.1081], ["Ga", 0.6667, 0.3333, 0.1081], ["Ga", 0.8333, 0.6667, 0.1081], ["Ga", 0.8333, 0.1667, 0.1081], ["N", 0.1667, 0.6667, 0.1214], ["N", 0.3333, 1.0, 0.1214], ["N", 0.1667, 0.1667, 0.1214], ["N", 0.3333, 0.5, 0.1214], ["N", 0.5, 0.8333, 0.1214], ["N", 0.5, 0.3333, 0.1214], ["N", 0.6667, 0.6667, 0.1214], ["N", 0.8333, 1.0, 0.1214], ["N", 0.6667, 0.1667, 0.1214], ["N", 0.8333, 0.5, 0.1214], ["N", 0.0, 0.8333, 0.1214], ["N", 1.0, 0.3333, 0.1214], ["Ga", 0.1667, 0.6667, 0.1621], ["Ga", 0.3333, 1.0, 0.1621], ["Ga", 0.1667, 0.1667, 0.1621], ["Ga", 0.3333, 0.5, 0.1621], ["Ga", 0.5, 0.8333, 0.1621], ["Ga", 0.5, 0.3333, 0.1621], ["Ga", 0.6667, 0.6667, 0.1621], ["Ga", 0.8333, 1.0, 0.1621], ["Ga", 0.6667, 0.1667, 0.1621], ["Ga", 0.8333, 0.5, 0.1621], ["Ga", 0.0, 0.8333, 0.1621], ["Ga", 1.0, 0.3333, 0.1621], ["N", 0.0, 0.5, 0.1754], ["N", 0.1667, 0.8333, 0.1754], ["N", 0.0, 0.0, 0.1754], ["N", 0.1667, 0.3333, 0.1754], ["N", 0.3333, 0.6667, 0.1754], ["N", 0.3333, 0.1667, 0.1754], ["N", 0.5, 0.5, 0.1754], ["N", 0.6667, 0.8333, 0.1754], ["N", 0.5, 0.0, 0.1754], ["N", 0.6667, 0.3333, 0.1754], ["N", 0.8333, 0.6667, 0.1754], ["N", 0.8333, 0.1667, 0.1754], ["Ga", 0.0, 0.5, 0.2161], ["Ga", 0.1667, 0.8333, 0.2161], ["Ga", 0.0, 0.0, 0.2161], ["Ga", 0.1667, 0.3333, 0.2161], ["Ga", 0.3333, 0.6667, 0.2161], ["Ga", 0.3333, 0.1667, 0.2161], ["Ga", 0.5, 0.5, 0.2161], ["Ga", 0.6667, 0.8333, 0.2161], ["Ga", 0.5, 0.0, 0.2161], ["Ga", 0.6667, 0.3333, 0.2161], ["Ga", 0.8333, 0.6667, 0.2161], ["Ga", 0.8333, 0.1667, 0.2161], ["N", 0.1667, 0.6667, 0.2294], ["N", 0.3333, 1.0, 0.2294], ["N", 0.1667, 0.1667, 0.2294], ["N", 0.3333, 0.5, 0.2294], ["N", 0.5, 0.8333, 0.2294], ["N", 0.5, 0.3333, 0.2294], ["N", 0.6667, 0.6667, 0.2294], ["N", 0.8333, 1.0, 0.2294], ["N", 0.6667, 0.1667, 0.2294], ["N", 0.8333, 0.5, 0.2294], ["N", 0.0, 0.8333, 0.2294], ["N", 1.0, 0.3333, 0.2294], ["H", 0.3333, 1.0, 0.2507], ["H", 0.1667, 0.1667, 0.2507], ["H", 0.3333, 0.5, 0.2507], ["H", 0.5, 0.8333, 0.2507], ["H", 0.6667, 0.6667, 0.2507], ["H", 0.6667, 0.1667, 0.2507], ["H", 0.8333, 0.5, 0.2507], ["H", 0.0, 0.8333, 0.2507], ["H", 1.0, 0.3333, 0.2507], ["O", 0.261, 0.1051, 0.9646], ["O", 0.6603, 0.5338, 0.8945], ["Er", 0.1608, 0.6452, 0.9352], ["Er", 0.7368, 0.0952, 0.6483], ["O", 0.3893, 0.0298, 0.8046], ["N", 0.4441, 0.3627, 0.8154], ["Er", 0.8618, 0.0277, 0.7228], ["Er", 0.0119, 0.792, 0.6989], ["Er", 0.9433, 0.8171, 0.8155], ["Er", 0.121, 0.1826, 0.6588], ["Er", 0.6334, 0.4744, 0.9358], ["O", 0.0647, 0.4134, 0.7457], ["Er", 0.7286, 0.7827, 0.6615], ["O", 0.792, 0.2032, 0.726], ["O", 0.3251, 0.8579, 0.8963], ["N", 0.2255, 0.338, 0.9583], ["O", 0.8251, 0.6718, 0.9577], ["N", 0.4994, 0.5372, 0.9571], ["O", 0.1365, 0.8006, 0.9599], ["Si", 0.3415, 0.5142, 0.9457], ["O", 0.6588, 0.3038, 0.9594], ["Er", 0.7353, 0.0384, 0.8777], ["O", 0.5325, 0.6227, 0.8534], ["O", 0.321, 0.2931, 0.6796], ["Er", 0.4828, 0.411, 0.647], ["Er", 0.3643, 0.8666, 0.7176], ["Er", 0.5917, 0.1222, 0.8245], ["O", 0.9566, 0.0228, 0.9643], ["O", 0.9214, 0.1212, 0.7664], ["N", 0.6794, 0.417, 0.7484], ["O", 0.3598, 0.8462, 0.6737], ["N", 0.6673, 0.5016, 0.6125], ["O", 0.9489, 0.212, 0.8976], ["Er", 0.3479, 0.4979, 0.6995], ["Er", 0.9802, 0.4005, 0.7028], ["Er", 0.2037, 0.9312, 0.772], ["O", 0.3176, 0.6332, 0.9633], ["O", 0.1405, 0.4021, 0.6773], ["N", 0.2347, 0.0443, 0.8697], ["Er", 0.4409, 0.7563, 0.6445], ["Er", 0.6062, 0.4605, 0.8512], ["Er", 0.3669, 0.0266, 0.6528], ["O", 0.1314, 0.8004, 0.8288], ["O", 0.7894, 0.1571, 0.9613], ["O", 0.3432, 0.667, 0.7208], ["O", 0.2977, 0.16, 0.7552], ["O", 0.1362, 0.2765, 0.851], ["N", 0.1466, 0.9881, 0.6705], ["Er", 0.4766, 0.3604, 0.7694], ["Er", 0.765, 0.7508, 0.8802], ["O", 0.6288, 0.4108, 0.6742], ["O", 0.3775, 0.1952, 0.6247], ["Er", 0.3185, 0.4716, 0.8261], ["O", 0.016, 0.9969, 0.6243], ["O", 0.4112, 0.2683, 0.9236], ["O", 0.3526, 0.4341, 0.7447], ["O", 0.1996, 0.3256, 0.6232], ["Er", 0.6162, 0.7769, 0.8204], ["Er", 0.0063, 0.8798, 0.9432], ["O", 0.5464, 0.2255, 0.8574], ["Er", 0.2699, 0.1238, 0.7102], ["N", 0.6645, 0.8568, 0.6267], ["O", 0.2935, 0.7989, 0.7669], ["N", 0.8642, 0.9674, 0.8498], ["Er", 0.328, 0.7963, 0.8178], ["Er", 0.1286, 0.8014, 0.8743], ["Er", 0.1468, 0.2466, 0.7585], ["O", 0.4544, 0.1036, 0.6987], ["O", 0.1495, 0.36, 0.7951], ["O", 0.6378, 0.1401, 0.9144], ["O", 0.5169, 0.0082, 0.6263], ["Er", 0.0806, 0.427, 0.6357], ["Er", 0.3001, 0.1369, 0.8284], ["Si", 0.0607, 0.897, 0.6416], ["O", 0.257, 0.6098, 0.8527], ["O", 0.2733, 0.6165, 0.6196], ["O", 0.7972, 0.9909, 0.6792], ["Er", 0.429, 0.7338, 0.883], ["O", 0.5129, 0.0233, 0.9623], ["N", 0.5031, 0.6154, 0.6665], ["O", 0.9184, 0.7548, 0.653], ["O", 0.974, 0.8492, 0.899], ["O", 0.0198, 0.4556, 0.9583], ["N", 0.8173, 0.306, 0.6698], ["O", 0.1044, 0.0487, 0.8029], ["O", 0.991, 0.763, 0.7738], ["Er", 0.2765, 0.5875, 0.7626], ["O", 0.966, 0.5838, 0.6918], ["O", 0.1707, 0.8678, 0.6238], ["N", 0.2852, 0.5355, 0.9133], ["O", 0.6495, 0.8488, 0.897], ["O", 0.9085, 0.2055, 0.6221], ["Er", 0.827, 0.4997, 0.653], ["O", 0.0572, 0.5914, 0.8957], ["Er", 0.9942, 0.2257, 0.9412], ["Er", 0.6561, 0.2909, 0.7071], ["Er", 0.0657, 0.0874, 0.8793], ["Si", 0.6476, 0.1538, 0.9479], ["O", 0.1931, 0.9042, 0.725], ["Er", 0.4239, 0.0997, 0.8939], ["Si", 0.2688, 0.2182, 0.9419], ["O", 0.8019, 0.6535, 0.8436], ["O", 0.1284, 0.1302, 0.9227], ["O", 0.077, 0.1476, 0.7148], ["O", 0.7468, 0.751, 0.7895], ["O", 0.8469, 0.8101, 0.7191], ["O", 0.8072, 0.209, 0.81], ["Er", 0.8678, 0.2868, 0.7668], ["Er", 0.1141, 0.4428, 0.881], ["N", 0.4103, 0.6643, 0.8003], ["Er", 0.7947, 0.6647, 0.7554], ["Er", 0.98, 0.1554, 0.8168], ["N", 0.543, 0.924, 0.844], ["O", 0.9646, 0.5164, 0.6188]]}, "definitions": "The barrier for holes is the channel's valence edge less the insulator's, and that for electrons is the insulator's conduction edge less the channel's. By our own rule, the glass's valence edge passes over one filled level for every 20 anions, which in oxides usually puts it 0.2 to 0.7 eV under the highest, and with nitrogen can put it further. Its conduction edge passes over up to as many empty levels that are spread over fewer than ten atoms.", "run_times": ["r²SCAN and HSE06 on the channel's crystal in our DFT code (4 atoms): 11 s on 16 vCPUs (Intel Xeon).", "melt, quench and vibrations of the glass with PET-MAD, 6 runs (101 atoms): 1,414 to 2,026 s each on 4 vCPUs (AMD EPYC).", "r²SCAN relaxation of the glass in our DFT code, 6 runs (101 atoms): 133 to 715 s each on 16 vCPUs (AMD EPYC, Intel Xeon).", "levels of the glass in our DFT code, once with HSE06 and twice with dielectric-dependent PBE0, 6 runs (101 atoms): 257 to 422 s each on 16 vCPUs (AMD EPYC, Intel Xeon).", "melt and quench of the insulator on the channel with PET-MAD, 10 runs (282 atoms): 724 to 2,826 s each on 16 vCPUs (AMD EPYC, Intel Xeon).", "r²SCAN relaxation of the stack in our DFT code, 10 runs (372 atoms): 563 to 1,812 s each on 16 vCPUs (AMD EPYC, Intel Xeon)."]}